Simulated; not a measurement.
{"formula": "Dy3Tl5", "space_group": "Cmcm", "property": "optical response and colour of a metal", "method": {"name": "r²SCAN", "program": "our DFT code", "known_error": "In our tests on 21 metals, its reflectance near 633 nm missed the measured one by 4 percentage points in the median, but by 19 to 28 in copper, TiN and AuAl₂, and in an earlier test by 38 in VN."}, "notes": ["The spectrum is that of independent particles, without local fields or spin–orbit coupling. The free electrons' damping isn't calculated, but taken as 0.1 eV. The transitions between bands are smeared by 0.1 eV, and their lifetimes, which would smooth peaks and dips, are left out.", "A reflectance is a flat surface's at normal incidence, and the colour is that of its mirror reflection in daylight. They and ε are means over polarisations. The film is free-standing and has that mean ε, and the sunlight is AM1.5G. The sphere is far smaller than the wavelength, and a value for a range is a mean over photon energy.", "The 4f electrons of Dy are held in the core, so every transition from or to them is missing.", "The lowest plasmon is taken as the first energy at which ε₁ rises through zero with an ε₂ under 2, or under 5 if that zero is sharp. The strongest peak of energy loss can lie far higher. Over 8 eV ε₁ often grazes zero, so the plasmon can be many eV wide, and another zero could have counted. Its energy hasn't been tested against measurement.", "The remaining notes are on the crystal's structure and ground state.", "Dy is calculated as trivalent, with its 4f electrons held in the core, so their moment and levels are left out. Its PAW file is pslibrary's, regenerated with an added f projector that was set by agreement with VASP.", "The ground state's values with spin–orbit coupling are our DFT code's without it, plus the changes that VASP finds in r²SCAN, since our DFT code can't add it with our PAW files that hold 4f electrons in the core."], "structure": {"cell": {"a": 9.99, "b": 8.086, "c": 10.445}, "sites": [["Dy", "4c", 0, 0.1166, 0.25], ["Dy", "8e", 0.2951, 0, 0], ["Tl", "4c", 0, 0.5042, 0.25], ["Tl", "8f", 0, 0.1963, 0.5381], ["Tl", "8g", 0.2206, 0.7926, 0.25]], "relaxed_in": "r²SCAN", "starting_structure": "a calculated one from the Materials Project"}, "values": {"unscreened_plasma_energy_of_free_electrons_eV": 3.29, "least_unscreened_plasma_energy_over_polarisations_eV": 3.13, "polarisation_of_plasmon_and_onset": "none, as they are those of the mean ε", "lowest_plasmon_eV": 11.29, "interband_onset_eV": null, "reflectance_percent": {"450 nm": 57, "550 nm": 59, "633 nm": 62, "650 nm": 62}, "permittivity_at_633_nm": {"ε1": -6.2, "ε2": 22}, "interband_ε2": {"0.5 eV": 79, "0.75 eV": 51, "1 eV": 45, "1.25 eV": 36, "1.5 eV": 30, "2 eV": 21, "3 eV": 14, "5 eV": 7.2}, "plasmonic_quality_−ε1/ε2_at_633_nm": 0.28, "colour_CIELAB": {"L*": 81, "a*": 1, "b*": 2, "C*": 2}, "sunlight_absorbed_by_an_opaque_piece_percent": 37, "daylight_through_a_10_nm_film_percent": 22, "width_of_hyperbolic_range_eV": 0.0, "absorption_of_a_small_sphere_in_water_um2_per_um3": {"400 to 700 nm": 15, "700 to 1350 nm": 4.2}, "mean_interband_ε2_from_800_to_2500_nm": 45}, "ground_state": {"method": "r²SCAN", "program": "our DFT code", "energy_above_hull_meV_per_atom": 0, "magnetic_order_without_4f_moments": "none"}, "notes_on_the_results": {"notes": ["The free electrons' plasma energy is 3.29 eV (3.4 along a, 3.1 along b and 3.3 along c). With the transitions between bands, the lowest plasmon lies at 11.29 eV, where the mean ε₁ rises through zero and ε₂, with the free electrons' part, is 0.48.", "The mean ε₂ of the transitions between bands is already over 1 at 0.3 eV, the lowest energy that is looked at, so no onset is given. A clear window, in which it stays under 1 just above the plasmon, is looked for only where the plasmon lies under 5 eV.", "At 633 nm, depending on the polarisation, it reflects 61% along a, 65% along b and 59% along c, a contrast of 6 points.", "The absorption of a small sphere of it in water has no strong, clear peak between 0.5 and 5 eV, but rises to 72 μm² per μm³ by 5 eV. The sphere's plasmon needs ε₁ near −3.5 and a small ε₂.", "From 0.74 eV to 1.15 eV, ε₁ is negative for one polarisation and positive for another, and that is the widest of several such stretches. But to count as hyperbolic it has to be larger in size than ε₂ in both, and no such range is 0.05 eV wide. Within that stretch it comes nearest at 0.96 eV, where ε is −9.4 + 46i along a, −9.9 + 51i along b and 7.7 + 42i along c."]}, "run_times": {"this_property": ["Our DFT code, r²SCAN single point with independent-particle optics (16 atoms, 144 k-points, 146 empty bands): 41 min on 16 vCPUs (AMD EPYC)."]}}